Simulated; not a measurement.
{"formula": "C11H19Cl4N3O2Sn", "space_group": "P-1", "property": "Bader charges", "method": {"name": "r²SCAN+rVV10, with Bader's analysis of the density", "program": "our DFT code", "known_error": "In our tests on over 100 crystals, our DFT code's and VASP's mean charges of an element differed by 0.01 e in the median, and by about 0.3 e at most, in perchlorates, where our DFT code's match a calculation with all the electrons."}, "notes": ["Sites are numbered by element in the order of the structure's list, and are given only where an element's atoms differ by 0.05 e or more.", "A Bader charge is not an oxidation state: in a salt it's usually smaller, and in an alloy it also counts how the atoms share the space.", "Our own script averages the atoms' charges, and gives any maximum of the density on a bond between two like atoms of a non-metal or metalloid to those atoms.", "The values leave out spin–orbit coupling.", "The remaining notes are on the crystal's structure and ground state.", "In a crystal of molecules, the gap in r²SCAN+rVV10 was typically 35 to 45% narrower than by G₀W₀ in our tests."], "structure": {"cell": {"a": 7.262, "b": 9.893, "c": 12.292, "alpha": 87.27, "beta": 80.63, "gamma": 84.7}, "sites": [["N", "2i", 0.0663, 0.2258, 0.1111], ["N", "2i", 0.3317, 0.221, 0.9239], ["N", "2i", 0.4088, 0.7555, 0.2866], ["H", "2i", 0.0993, 0.5613, 0.1961], ["H", "2i", 0.1317, 0.1431, 0.8466], ["H", "2i", 0.1406, 0.7973, 0.245], ["H", "2i", 0.1525, 0.6827, 0.3597], ["H", "2i", 0.1653, 0.8938, 0.4452], ["H", "2i", 0.2135, 0.3125, 0.7054], ["H", "2i", 0.2452, 0.3768, 0.5684], ["H", "2i", 0.2664, 0.2915, 0.1936], ["H", "2i", 0.2711, 0.047, 0.4296], ["H", "2i", 0.303, 0.6207, 0.1169], ["H", "2i", 0.2981, 0.2019, 0.5947], ["H", "2i", 0.3212, 0.5042, 0.2294], ["H", "2i", 0.3237, 0.9554, 0.2463], ["H", "2i", 0.3856, 0.9026, 0.4871], ["H", "2i", 0.4085, 0.6761, 0.4476], ["H", "2i", 0.4597, 0.0656, 0.7049], ["H", "2i", 0.5058, 0.2937, 0.0216], ["H", "2i", 0.4936, 0.7474, 0.2098], ["H", "2i", 0.5011, 0.4385, 0.6582], ["Sn", "2i", 0.1923, 0.7531, 0.7586], ["C", "2i", 0.0266, 0.184, 0.0165], ["C", "2i", 0.167, 0.8591, 0.9823], ["C", "2i", 0.1622, 0.1803, 0.9227], ["C", "2i", 0.2202, 0.7097, 0.2766], ["C", "2i", 0.2367, 0.2614, 0.1151], ["C", "2i", 0.2384, 0.592, 0.2003], ["C", "2i", 0.2997, 0.9372, 0.4246], ["C", "2i", 0.3032, 0.3028, 0.6252], ["C", "2i", 0.3688, 0.2604, 0.0194], ["C", "2i", 0.3971, 0.9048, 0.3096], ["C", "2i", 0.5004, 0.3349, 0.6318], ["O", "2i", 0.208, 0.9024, 0.0661], ["O", "2i", 0.2786, 0.8487, 0.889], ["Cl", "2i", 0.0361, 0.6509, 0.6302], ["Cl", "2i", 0.1047, 0.9778, 0.6901], ["Cl", "2i", 0.2504, 0.5389, 0.8601], ["Cl", "2i", 0.5042, 0.7362, 0.6584]], "relaxed_in": "r²SCAN+rVV10", "starting_structure": "a measured one from the Crystallography Open Database"}, "values": {"mean_charges_e": {"N": -1.23, "H": 0.08, "Sn": 2.25, "C": 0.44, "O": -1.23, "Cl": -0.62}, "charges_of_unlike_sites_e": {"N1": -1.37, "N2": -1.27, "N3": -1.05, "H1": 0.05, "H2": 0.14, "H3": 0.08, "H4": 0.05, "H5": 0.03, "H6": 0.01, "H7": 0.05, "H8": 0.15, "H9": 0.05, "H10": 0.01, "H11": 0.04, "H12": 0.03, "H13": 0.07, "H14": 0.03, "H15": 0.06, "H16": 0.06, "H17": 0.12, "H18": 0.48, "H19": 0.06, "C1": 0.53, "C2": 1.76, "C3": 0.6, "C4": 0.26, "C5": 0.55, "C6": -0.02, "C7": -0.02, "C8": -0.02, "C9": 0.62, "C10": 0.25, "C11": 0.27}, "mean_basin_volumes_Å3": {"N": 12.1, "H": 6.1, "Sn": 11.9, "C": 8.7, "O": 16.5, "Cl": 32.7}}, "ground_state": {"method": "r²SCAN+rVV10", "program": "our DFT code", "energy_above_hull_meV_per_atom": 178, "magnetic_order": "none"}, "notes_on_the_results": {"notes": ["The basins leave out 2% of the cell, where the density is under 0.001 electrons per bohr³."]}, "run_times": {"this_property": ["Our DFT code, r²SCAN+rVV10 single point with Bader charges (80 atoms, 60 k-points): 1.7 min on 16 vCPUs (Intel Xeon)."]}}